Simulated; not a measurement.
{"formula": "Sc2SeS2", "space_group": "Immm", "property": "point defect", "of": {"defect": "Mg on Sc's site"}, "method": {"name": "HSE06 supercell at one k-point, with the atoms held where r²SCAN left them after a search in PBEsol, and corrected for its size", "program": "VASP 6.6.1, with our DFT code for the band gap and the permittivities, and pydefect 0.10.1 for the correction", "known_error": "Only two deep acceptors' levels were checked, which were 0.06 and 0.13 eV deeper than measured; it binds localised holes less deeply than our study in r²SCAN, by up to 2 eV in the widest gaps."}, "notes": ["Charges from +3 to −1 were calculated, in a supercell of 50 atoms whose images lie 10.9 Å apart. There, at one mean-value k-point, away from Γ, VASP relaxed 16 defect structures with PBEsol, and then, with r²SCAN, the best at each charge that the defect held. A relaxation stops, often at its first step in the second functional, once it is predicted to gain under 4 meV more in the first or 8 meV in the second, and that gain is counted. One that runs out of steps may have up to 50 meV left. The size correction (after Kumagai and Oba) uses a static permittivity of 15 to 22 by axis.", "This Mg has no valence electron left to give once the defect's charge is −1, so at +1 the further holes are on the host's atoms. Only the nearest neighbours are listed, so longer bonds may be left out.", "The remaining notes are on the crystal's structure and ground state.", "The gap in r²SCAN is typically 20 to 30% too narrow, by our tests."], "caution": "Some of these results are doubtful; see the notes after them.", "values": {"host_band_gap_eV": 2.13, "stable_charges": [1, -1], "further_charges_may_be_stable": true, "transition_levels": [{"charges": "+1/-1", "above_valence_band_eV": 0.14, "below_conduction_band_eV": 1.99}]}, "structure": {"cell": {"a": 3.765, "b": 5.112, "c": 11.86}, "sites": [["Sc", "4i", 0, 0, 0.1631], ["Se", "2b", 0, 0.5, 0.5], ["S", "4j", 0.5, 0, 0.3098]], "relaxed_in": "r²SCAN", "starting_structure": "a calculated one, made by putting other elements into a structure from the Materials Project or the Crystallography Open Database and relaxing it with the learned potential PET-OMat"}, "ground_state": {"method": "r²SCAN", "program": "our DFT code", "energy_above_hull_meV_per_atom": 13, "magnetic_order": "none"}, "notes_on_the_results": {"notes": ["VASP then ran HSE06 on three of the defect's structures and on the perfect cell, with the atoms held. Those are the states that were stable in r²SCAN or might become so, and the hybrid hasn't tested any other charge. The valence-band top is the perfect cell's highest level, moved by r²SCAN's step from its k-point to the true top, and the gap of 2.1 eV is HSE06's by our DFT code.", "As the Fermi level rises through the gap, the defect's charge goes from +1 to −1. (+1/−1) lies 0.14 eV above the valence-band top and 1.99 eV below the conduction-band bottom. It takes more than one electron at once, but there the charge 0 lies 0.07 eV higher, so near that a negative U isn't shown.", "Counting from the valence-band top, the study from r²SCAN's energies, in the same gap, has (0/−1) at 0.19 eV. That study's energy at a charge of 0 isn't plain r²SCAN's, whose self-interaction tends to spread a carrier. The trapped hole's energy is taken from its orbital, as calculated in the same structure without that carrier.", "At a charge of −1, it has 4 S at 2.59 Å and 2 Se at 2.75 Å, where Sc had 4 S at 2.57 Å and 2 Se at 2.70 Å. At a charge of +1, it has 2 Se at 2.60 Å and 4 S at 2.60 to 2.67 Å, where Sc had 4 S at 2.57 Å and 2 Se at 2.70 Å, and 2 S atoms have moved 0.9 Å off their sites, and two S have formed a bond of 2.11 Å.", "No starting structure put a second hole into the first one's distortion, so a state with two may lie lower than any here, which would deepen its level or add one."]}, "run_times": {"this_property": ["Our DFT code, r²SCAN single point (5 atoms, 72 k-points): 5 s on 4 vCPUs (AMD EPYC).", "Our DFT code, HSE06 single point with band energies (5 atoms, 72 k-points, bands at 3 k-points): 80 s on 16 vCPUs (AMD EPYC).", "Our DFT code, r²SCAN single point with band energies (5 atoms, 243 k-points, bands at 4 k-points): 9 s on 4 vCPUs (AMD EPYC).", "Our DFT code, r²SCAN DFPT Γ-point phonons, permittivity and Born charges with their ground state (5 atoms, 144 k-points, further k-points of its own for the field's response): 17 s on 16 vCPUs (AMD EPYC).", "pydefect, finite-size charge corrections, 26 runs: 2 to 3 s each on 4 vCPUs (AMD EPYC), summing to 61 s.", "Its runs, timed or not, include those on the perfect crystal, and the semilocal search for the defect's structures."]}}